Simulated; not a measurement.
{"formula": "Mg5Zn3", "space_group": "I4/mmm", "property": "electric field gradients and quadrupole couplings", "method": {"name": "r²SCAN", "program": "dft", "known_error": "In our tests on 74 crystals, 83 quadrupole couplings of various elements lay typically 10% from the measured ones, and within 25% four times in five, though small ones can be far off."}, "caution": "Some of these results are doubtful; see the notes after them.", "structure": {"cell": {"a": 4.377, "c": 15.547}, "sites": [["Mg", "2a", 0, 0, 0], ["Mg", "8g", 0, 0.5, 0.1349], ["Zn", "2b", 0, 0, 0.5], ["Zn", "4e", 0, 0, 0.2478]], "relaxed_in": "r²SCAN", "starting_structure": "a calculated one from the Alexandria database"}, "values": {"sites": null}, "ground_state": {"method": "r²SCAN", "program": "dft", "energy_above_hull_meV_per_atom": 58, "magnetic_order": "none"}, "notes_on_the_results": {"notes": ["The gradients are for atoms at rest. Vzz is the tensor's principal value of largest size, in 10²¹ V/m², and η its asymmetry. C_Q is the size of eQVzz/h, for ⁶⁷Zn, which has spin 5/2 and Q = +122 mb (Stone, IAEA, INDC(NDS)-0833, 2021). A site's number counts its element's sites in the structure's order. None is given as a value, since a gradient at Zn didn't settle.", "At Zn1, Vzz = +0.71 along c and η = 0, so ⁶⁷Zn has C_Q = 2.10 MHz and its highest NQR line at 0.631 MHz. A coarser mesh of k-points changes it by 11%.", "The gradient at Zn2 didn't settle, since its Vzz of about +0.22 changes by 0.06 on a coarser mesh of k-points.", "Vzz at other sites: Mg1 −0.07, Mg2 +0.30.", "At another element's site that isn't called unsure, a coarser mesh of k-points may change the gradient by up to a quarter, or by 0.04 × 10²¹ V/m² where it is small.", "The remaining notes are on the crystal's structure and ground state.", "Another structure of this formula, one built by analogy with a form of Mg₅Hg₃, in space group P6_3/mcm, lies 26 meV per atom below the crystal."]}, "run_times": {"this_property": ["r²SCAN single point with electric field gradients (8 atoms, 2,700 k-points): 14 s on 16 vCPUs (Intel Xeon).", "r²SCAN single point with electric field gradients (8 atoms, 1,600 k-points): 28 s on 4 vCPUs (Intel Xeon).", "Together these used 5.6 vCPU-minutes."]}}